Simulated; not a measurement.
{"material": "amorphous Sb₂₆Ge₂₀Se₅₄", "nominal_atomic_percent": {"Ge": 20.0, "Sb": 26.0, "Se": 54.0}, "how_its_cells_were_made": "A learned potential (a NEP) cooled 6 melts of about 100 atoms (starting temperature 1200 K) at 0.7 K/ps, under 0.3 GPa, and another, PET-MAD, annealed them. VASP, in r²SCAN+rVV10 without spin, then relaxed each glass's atoms and volume at 0 K. The melts were cooled under a load, which was chosen to bring six trial glasses near their measured densities. So fast a quench leaves more disorder than a real glass has, and the composition may really crystallise or unmix.", "cell": "Number 1 of 6. One cell's values scatter about the glass's.", "atoms_in_the_cell": {"Ge": 20, "Sb": 26, "Se": 54}, "structure": {"method": "A learned potential's quench, last relaxed in r²SCAN+rVV10 by our DFT code.", "cubic_cell_side_angstrom": 14.351, "positions_angstrom": {"Ge": [[4.91, 13.84, 10.52], [13.88, 14.03, 12.19], [6.28, 1.07, 7.7], [2.96, 14.12, 12.06], [13.35, 9.62, 10.27], [9.21, 14.15, 4.11], [13.75, 7.58, 3.15], [12.34, 11.97, 9.75], [4.39, 12.72, 8.27], [11.83, 4.38, 9.12], [6.52, 6.54, 5.02], [2.12, 1.98, 12.76], [11.11, 9.55, 7.86], [1.56, 10.8, 2.62], [4.61, 2.61, 1.28], [5.69, 4.8, 2.09], [9.2, 2.62, 7.79], [11.16, 12.96, 1.13], [2.83, 7.56, 2.55], [0.38, 1.71, 4.76]], "Sb": [[0.43, 5.03, 10.54], [11.59, 4.23, 13.77], [11.81, 2.11, 2.95], [5.5, 5.09, 8.72], [14.1, 5.82, 0.21], [7.92, 11.83, 6.63], [8.59, 2.67, 10.48], [8.59, 1.13, 0.48], [8.53, 4.73, 1.96], [0.35, 4.8, 6.71], [6.86, 6.69, 12.11], [10.24, 8.21, 4.7], [12.77, 8.09, 13.42], [2.27, 9.53, 8.72], [3.9, 8.99, 4.59], [8.15, 5.46, 9.85], [3.67, 5.14, 12.76], [8.01, 9.87, 0.63], [0.68, 13.4, 2.18], [5.22, 13.57, 0.75], [11.87, 11.3, 13.54], [5.32, 10.51, 11.72], [10.31, 0.38, 6.93], [13.77, 11.53, 6.19], [7.67, 9.12, 10.8], [10.25, 6.68, 12.97]], "Se": [[9.17, 8.31, 7.06], [10.07, 11.31, 9.28], [12.14, 9.52, 1.12], [11.24, 0.88, 0.27], [1.18, 13.67, 10.55], [4.62, 6.88, 10.59], [5.78, 7.17, 7.19], [9.1, 12.41, 2.11], [8.12, 13.9, 8.33], [4.01, 0.72, 2.58], [2.02, 2.96, 5.91], [1.34, 5.98, 3.53], [12.61, 12.98, 3.03], [2.79, 3.34, 10.92], [11.51, 4.67, 2.08], [8.56, 3.51, 13.79], [14.05, 9.32, 7.87], [5.53, 1.7, 9.88], [11.27, 10.82, 5.68], [8.31, 1.98, 2.95], [7.06, 3.04, 6.64], [9.06, 10.28, 12.67], [4.88, 4.95, 4.34], [13.85, 3.13, 8.61], [5.58, 1.46, 13.74], [0.68, 9.47, 4.4], [1.87, 6.0, 8.54], [8.71, 5.7, 4.68], [10.41, 4.61, 7.25], [4.42, 6.57, 0.98], [1.8, 9.08, 0.95], [4.39, 0.12, 6.68], [14.29, 12.29, 13.8], [14.1, 1.91, 12.99], [6.63, 12.79, 11.78], [13.21, 13.35, 7.98], [1.25, 13.87, 4.81], [12.4, 6.91, 5.2], [2.19, 12.0, 7.91], [5.76, 10.85, 7.75], [6.42, 8.61, 3.87], [11.15, 2.98, 10.89], [3.79, 11.29, 3.43], [0.03, 2.28, 2.46], [1.53, 6.66, 12.67], [5.52, 9.86, 14.2], [12.57, 2.29, 5.59], [11.71, 13.72, 11.35], [7.0, 13.29, 4.73], [2.49, 3.43, 0.31], [1.35, 9.86, 11.07], [3.17, 12.56, 13.84], [9.01, 7.21, 0.86], [12.49, 6.5, 9.89]]}}, "density": {"method": "The volume that VASP's r²SCAN+rVV10 gave after the learned potential's quench.", "known_error": "It was about 4% under the measured density in 32 chalcogenide glasses and films.", "g_per_cm3": 4.99}, "thermal_conductivity": {"method": "Calculated by the harmonic theory of Allen and Feldman, in r²SCAN+rVV10 without spin, by our plane-wave PAW DFT code. That relaxed the cell's atoms again at its volume, to 0.003 eV/Å, and found its force constants by perturbation theory, at 300 eV and Γ. They were interpolated to 4×4×4 wavevectors. The long-ranged forces of the Born charges are left out in this cell, and the levels there are smeared by 0.05 eV. A mode's diffusivity sums its couplings to the others by the heat flux, and we gave that sum's delta function a Gaussian's standard deviation of 0.38 meV, which is four spacings of the lower half of the modes. The modes have Bose–Einstein statistics, and the structure is frozen at every temperature. Anharmonicity, the long free paths of sound waves, any electrons' heat and a film's interfaces are left out.", "known_error": "It usually reads low, and it failed its check on changes. For about 35 chalcogenide glasses and films at room temperature, it gave a median of about 0.75 of the measured value, and 0.6 to 1.15 for eight in ten. Most bulk selenides read about 0.7, as did Ge₂Sb₂Te₅, the best-measured film, while one laboratory's films and two Te-rich glasses mostly read high. It followed the changes among bulk Ge–Ga–Se glasses, but among like tellurides it did worse than assuming none. Other temperatures are unchecked, and many such glasses soften or crystallise below 600 K.", "at_300_k_w_per_m_k": 0.157, "along_x_y_and_z_at_300_k_w_per_m_k": [0.172, 0.166, 0.134], "by_temperature_w_per_m_k": {"100 K": 0.144, "150 K": 0.151, "200 K": 0.155, "250 K": 0.156, "300 K": 0.157, "400 K": 0.158, "500 K": 0.158, "600 K": 0.159}, "notes_on_the_results": {"cautions": ["Its response to a field was very uneven, or off by over 10% by the program's estimate, so it was run again without the field."]}}, "run_times": ["r²SCAN+rVV10 relaxation, perturbation theory with a field and Allen–Feldman sums in our DFT code (100 atoms): 987 s on 16 vCPUs (AMD EPYC).", "r²SCAN+rVV10 relaxation, perturbation theory and Allen–Feldman sums in our DFT code (100 atoms): 911 s on 16 vCPUs (AMD EPYC)."]}